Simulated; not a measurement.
{"formula": "C7H6MnN4O2", "space_group": "P2_1/c", "property": "altermagnetism and spin splitting", "method": {"name": "r²SCAN+rVV10", "program": "dft", "known_error": "Its classing of a given order agreed with a second analysis for all 137 antiferromagnets in our tests, and r²SCAN overstated the largest splitting by 40% in the one metal that we set against photoemission (Yang et al., arXiv:2405.12575)."}, "notes": ["These values belong to the calculated collinear order, which may well not be the real one, and another order would have others.", "The remaining notes are on the crystal's structure and ground state.", "r²SCAN makes azides too stable beside N₂. So an azide can seem stable though the real one would release energy by giving off N₂.", "Without a U, the gap in r²SCAN+rVV10 of a compound with moments on an open d shell can be several times too narrow.", "r²SCAN+rVV10 can choose the wrong magnetic order, or give one to a crystal that really has none."], "caution": "Some of these results are doubtful; see the notes after them.", "values": {"is_altermagnet": true, "largest_spin_moment_within_a_sphere_μB": 4.01, "wave_type": "d", "mean_splitting_in_the_top_1_eV_of_filled_states_eV": 0.009, "mean_splitting_in_the_bottom_1_eV_of_empty_states_eV": 0.018, "largest_splitting_in_those_filled_states_eV": 0.034, "is_clearly_below_other_sorts_of_order": false, "best_other_order_less_best_altermagnet_meV_per_magnetic_atom": 0.0}, "structure": {"cell": {"a": 9.204, "b": 10.963, "c": 7.8, "beta": 105.05}, "sites": [["Mn", "4e", 0.0175, 0.1276, 0.3774], ["C", "4e", 0.2261, 0.1999, 0.1414], ["C", "4e", 0.3265, 0.5935, 0.3536], ["C", "4e", 0.3805, 0.1623, 0.1416], ["C", "4e", 0.3868, 0.7011, 0.4388], ["C", "4e", 0.4121, 0.5215, 0.2689], ["C", "4e", 0.442, 0.0543, 0.2257], ["C", "4e", 0.4686, 0.2354, 0.0619], ["O", "4e", 0.1437, 0.124, 0.1945], ["O", "4e", 0.1831, 0.193, 0.5892], ["N", "4e", 0.0832, 0.6901, 0.6731], ["N", "4e", 0.0939, 0.6302, 0.7996], ["N", "4e", 0.1035, 0.5691, 0.927], ["N", "4e", 0.1779, 0.5573, 0.3488], ["H", "4e", 0.1459, 0.5862, 0.458], ["H", "4e", 0.1688, 0.0352, 0.8412], ["H", "4e", 0.3226, 0.7563, 0.5087], ["H", "4e", 0.3742, -0.003, 0.2881], ["H", "4e", 0.3631, 0.0613, 0.7027], ["H", "4e", 0.4215, 0.181, 0.4972]], "relaxed_in": "r²SCAN+rVV10", "starting_structure": "a measured one from the Crystallography Open Database"}, "ground_state": {"method": "r²SCAN+rVV10", "program": "dft", "energy_above_hull_meV_per_atom": 226, "magnetic_order": "antiferromagnetic"}, "notes_on_the_results": {"notes": ["In the calculated order, spins are parallel out to 3.45 Å, and opposed in all of the Mn–Mn pairs at 4.73 Å and in all at 5.81 Å. The real crystal's pattern can be another.", "It is an altermagnet, of d-wave type. No translation or inversion takes one spin's atoms to the other's, but a twofold screw rotation does. So the two spins' bands are split, with a sign that changes across two surfaces through Γ. Of the orders that were searched, the best that isn't an altermagnet lies within 0.5 meV per Mn of it, which is too close to rank. That compares the best order of each sort on the structure and k-points of the search's rougher runs, and so leaves out what each gains by relaxing. The two oppose about the same shares of the near pairs of spins, so a list of orders by those shares may show them as one. An order that alternates from cell to cell is no altermagnet. For each of the 7 distinct ways to double the cell, the one that is most like this order was also run, with no atom moved from this order's own relaxed structure. The lowest of those, which alternates across the (100) planes, lies within 0.5 meV per Mn of it, which is too close to rank. The energy that is given for the best other order counts the lowest of the doubled cells too.", "The splittings leave out spin–orbit coupling, and are between each band and the same band of the other spin at its k-point. A mean splitting is over a mesh of 251 k-points that is skewed to keep off the planes where symmetry allows no splitting. The largest splitting found in the top 1 eV of the filled states is 0.034 eV, between −0.51 and −0.48 eV from the valence top, at a point near k = (0.3, 0.25, 0.02). Bands are paired in order of energy, which understates a splitting where they cross. Here k is in the reciprocal axes of the conventional cell.", "The remaining notes are on the crystal's structure and ground state.", "Its volume ends 6% smaller than in the measured structure from which it began."]}, "run_times": {"this_property": ["r²SCAN+rVV10 single point with band energies (80 atoms, 60 k-points, bands at 125 k-points, spin-polarised): 2.4 min on 16 vCPUs (AMD EPYC).", "r²SCAN+rVV10 single point, 8 runs (spin-polarised): from 31 s (80 atoms, 32 k-points) to 1.8 min (160 atoms, 16 k-points) on 16 vCPUs (AMD EPYC), summing to 11 min.", "Together these used 3.5 vCPU-hours."]}}